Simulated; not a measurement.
{"material": "amorphous Zr₀.₆Si₀.₄O₂ on monolayer WS₂", "family": "amorphous insulators on monolayer channels", "design": {"channel": "WS2", "host": "Zr", "guest": "Si", "share": 0.4, "nitrogen": 0}, "what": "one periodic stack of amorphous Zr₀.₆Si₀.₄O₂ and monolayer WS₂, with two interfaces", "formula": "W12Zr24H8O84S24Si16", "method": "A stack is periodic, with one perfect trigonal prismatic sheet of 12 formula units between the two faces of a film of the insulator. The film was melted and quenched alone by the learned potential PET-MAD, with every mass set to 25 u, and four hydrogens on each face, which extra anions balance (two H₂O in an oxide). Restraints kept it within 21 Å, the anions apart, and each hydrogen on an anion near its face. That potential, with D3's dispersion, laid the sheet on the film and set the stack's height. Then r²SCAN+rVV10 relaxed its atoms for up to about eight steps at Γ, and r²SCAN at one other k-point lined up the sheet and the film's middle by the potentials at their atoms. The insulator's edges are medians over 6 cells of the glass alone, which PET-MAD quenched and r²SCAN relaxed. They are from PBE0 with 1/ε∞ of exact exchange, in one snapshot of PET-MAD's zero-point and 300 K vibrations. The sheet is cut from the 2H crystal, as r²SCAN+rVV10 relaxes that. Its edges are the free sheet's in HSE06, each moved as spin–orbit coupling moves r²SCAN's. The code is our DFT code, but for the crystal, the spin–orbit shifts and the glass's ε∞, which are VASP's.", "check_against_measurements": {"summary": "This method failed its check, against 20 barriers for holes by photoemission on MoS₂ and WS₂ of one or more layers. A change of insulator was 1.31 eV off (root mean square), where 0.5 was allowed and predicting no change gives 1.28. The values were 1.0 eV off, and the worst, one each of TiO₂ and ZnO, 2.5 eV. Three changes of channel on silica were 0.95 eV off, against 0.57. Six conduction edges by internal photoemission were from 0.4 eV too low to 1.4 eV too high. These figures are from before hydrogen was tethered to the anions in the melt. The channel's gap, which the barrier for electrons subtracts, is unchecked, as are the density, the permittivity and the bonds.", "properties": {}}, "caveats": ["The barriers rest on the dipoles of the film's faces, which the potential and the assumed amount of hydrogen set, and the standard errors leave that out. The potential feels no long-range field, and nothing keeps a film unpolarised. So a stack's barriers are for the film's middle, between faces whose own can differ by 2 eV. An insulator that is grown on a sheet may meet it quite differently, and its screening of the sheet's gap isn't included.", "A stack has a gap if r²SCAN gives it over 0.3 eV at its one k-point. The others are averaged in, and the mean is unsound if they are the majority.", "By our own rule, a cell is partly crystallised if its cations' strongest Bragg peak is over half a perfect crystal's. Glassy ones have 0.15 to 0.4 of it, and some lie between.", "The hybrid's gaps of these glasses can miss those of real films by about 2 eV either way. Silica's is 9.9 eV against a measured 8.9 (Afanas'ev and Stesmans, 2000).", "The quick quench leaves defects in some films, such as molecules of water, or silicon with under four anions."], "against_photoemission": "This very pair wasn't compared. In the check's ZrO₂ on monolayer WS₂, the barrier for holes is 0.57 eV below one group's measured value. This design may miss by another amount.", "this_stack": {"electron_barrier_ev": 2.149, "hole_barrier_ev": 2.489, "r2scan_gap_at_one_k_point_ev": 2.384}, "mean_of_all_stacks": {"electron_barrier_ev": 1.64, "hole_barrier_ev": 2.997, "percent_with_a_gap": 100.0}, "partly_crystallised": false, "strongest_bragg_peak_of_the_cations": 0.2, "closest_pair_across_without_hydrogen": {"atoms": "S–Zr", "angstrom": 2.82}, "hydrogens_on_no_anion": 0, "oxygens_with_two_or_more_hydrogens": 1, "silicons_with_under_four_anions": 0, "quench_ps": 14.1, "structure_from_learned_potential": {"lattice_angstrom": [[10.97, 0.0, 0.0], [-5.485, 9.5, 0.0], [0.0, 0.0, 25.901]], "sites_fractional": [["W", 0.1711, 0.6676, 0.0518], ["S", 0.8384, 0.3323, 0.995], ["S", 0.8371, 0.3339, 0.1134], ["W", 0.3369, 0.001, 0.0523], ["S", 0.001, 0.6659, 0.9917], ["S", 0.005, 0.67, 0.1113], ["W", 0.1707, 0.1678, 0.0526], ["S", 0.8363, 0.8346, 0.9923], ["S", 0.838, 0.8346, 0.1129], ["W", 0.3369, 0.5007, 0.0528], ["S", 0.0038, 0.1678, 0.9925], ["S", 0.0043, 0.1673, 0.1134], ["W", 0.5036, 0.8343, 0.0527], ["S", 0.1705, 0.5, 0.9922], ["S", 0.171, 0.503, 0.1131], ["W", 0.5033, 0.334, 0.0529], ["S", 0.171, 0.0018, 0.9917], ["S", 0.1701, 0.0008, 0.1126], ["W", 0.6705, 0.6682, 0.053], ["S", 0.3378, 0.3348, 0.9924], ["S", 0.3371, 0.3345, 0.1132], ["W", 0.8372, 0.0012, 0.0529], ["S", 0.5041, 0.6677, 0.9927], ["S", 0.5036, 0.6681, 0.1132], ["W", 0.6691, 0.1659, 0.0535], ["S", 0.3382, 0.8348, 0.9919], ["S", 0.3362, 0.8339, 0.1126], ["W", 0.8363, 0.5005, 0.0533], ["S", 0.5051, 0.1688, 0.9926], ["S", 0.5029, 0.1675, 0.1132], ["W", 0.0039, 0.8359, 0.0518], ["S", 0.6706, 0.5018, 0.9933], ["S", 0.6704, 0.5013, 0.1133], ["W", 0.0059, 0.3342, 0.0536], ["S", 0.6703, 0.0011, 0.9926], ["S", 0.6699, 0.0001, 0.1134], ["Si", 0.7418, 0.5905, 0.7684], ["O", 0.5966, 0.2475, 0.6935], ["O", 0.4845, 0.7877, 0.5962], ["O", 0.1026, 0.8473, 0.7851], ["O", 0.8532, 0.6103, 0.7237], ["Si", 0.728, 0.4416, 0.3972], ["O", 0.5177, 0.711, 0.7801], ["O", 0.7753, 0.4476, 0.457], ["O", 0.6584, 0.5559, 0.5225], ["O", 0.6778, 0.6621, 0.8932], ["Zr", 0.6886, 0.2323, 0.4963], ["Si", 0.7633, 0.9563, 0.517], ["O", 0.3356, 0.3951, 0.8136], ["Si", 0.0071, 0.6642, 0.5873], ["O", 0.989, 0.5981, 0.8376], ["Zr", 0.3824, 0.5094, 0.7475], ["O", 0.255, 0.9898, 0.688], ["O", 0.8744, 0.3243, 0.6258], ["Zr", 0.1132, 0.5743, 0.3745], ["Zr", 0.9016, 0.9159, 0.3867], ["O", 0.3521, 0.9324, 0.5737], ["O", 0.8478, 0.9616, 0.863], ["Zr", 0.2431, 0.4575, 0.5056], ["O", 0.834, 0.0947, 0.6838], ["O", 0.5176, 0.2737, 0.4758], ["Si", 0.942, 0.1808, 0.44], ["O", 0.3211, 0.6641, 0.5031], ["O", 0.4464, 0.9539, 0.2612], ["O", 0.4639, 0.5922, 0.3036], ["O", 0.9428, 0.3664, 0.7352], ["O", 0.4268, 0.5903, 0.6707], ["Zr", 0.7095, 0.349, 0.6327], ["O", 0.3172, 0.3202, 0.7077], ["O", 0.99, 0.0734, 0.7636], ["O", 0.874, 0.5636, 0.3698], ["O", 0.6721, 0.2914, 0.3707], ["O", 0.0995, 0.8071, 0.6202], ["O", 0.7926, 0.8182, 0.327], ["Si", 0.2108, 0.9408, 0.3879], ["Zr", 0.6071, 0.6268, 0.461], ["O", 0.8383, 0.7522, 0.4365], ["O", 0.6018, 0.4664, 0.6232], ["Zr", 0.0742, 0.7932, 0.7044], ["O", 0.4215, 0.8921, 0.7872], ["O", 0.102, 0.1103, 0.6247], ["Zr", 0.8932, 0.9884, 0.6422], ["Si", 0.4127, 0.6422, 0.3544], ["Zr", 0.3983, 0.1893, 0.7072], ["O", 0.1391, 0.7794, 0.4091], ["O", 0.7138, 0.5191, 0.2805], ["Si", 0.3819, 0.1142, 0.4801], ["Zr", 0.7277, 0.6378, 0.6631], ["Zr", 0.2325, 0.324, 0.6329], ["O", 0.2513, 0.8134, 0.8642], ["O", 0.8774, 0.3409, 0.5276], ["O", 0.4677, 0.0281, 0.4818], ["O", 0.8098, 0.2102, 0.4353], ["O", 0.8804, 0.025, 0.4687], ["Si", 0.9799, 0.3871, 0.5774], ["O", 0.3683, 0.7615, 0.3391], ["Zr", 0.2501, 0.0204, 0.6009], ["Zr", 0.589, 0.251, 0.8444], ["O", 0.5027, 0.8224, 0.8754], ["Si", 0.419, 0.8948, 0.8509], ["O", 0.2677, 0.0541, 0.4344], ["Zr", 0.8659, 0.1585, 0.7566], ["Zr", 0.7814, 0.1948, 0.3524], ["O", 0.734, 0.2365, 0.7953], ["O", 0.8603, 0.578, 0.6202], ["O", 0.9921, 0.7137, 0.5299], ["O", 0.0859, 0.9589, 0.3628], ["Zr", 0.873, 0.4819, 0.2863], ["O", 0.8014, 0.7337, 0.8034], ["O", 0.2662, 0.5263, 0.3798], ["O", 0.6806, 0.0436, 0.526], ["Si", 0.514, 0.7517, 0.6523], ["O", 0.4188, 0.2101, 0.7893], ["O", 0.3396, 0.9789, 0.3486], ["Zr", 0.4996, 0.3786, 0.5474], ["Si", 0.4433, 0.9292, 0.3237], ["O", 0.6814, 0.7922, 0.6511], ["O", 0.3036, 0.1321, 0.5308], ["O", 0.9224, 0.8375, 0.6768], ["O", 0.0913, 0.2976, 0.4593], ["O", 0.6885, 0.9659, 0.7792], ["Si", 0.0983, 0.7636, 0.8396], ["Si", 0.532, 0.8591, 0.7576], ["O", 0.6172, 0.5, 0.393], ["O", 0.6324, 0.8065, 0.497], ["O", 0.0704, 0.5599, 0.5808], ["O", 0.3497, 0.4254, 0.5703], ["O", 0.0797, 0.6588, 0.3029], ["O", 0.4985, 0.0568, 0.8696], ["O", 0.1045, 0.6336, 0.6984], ["O", 0.7006, 0.4723, 0.8123], ["Zr", 0.9582, 0.6485, 0.4584], ["Zr", 0.8175, 0.6055, 0.8746], ["Zr", 0.6624, 0.7994, 0.8478], ["O", 0.9617, 0.3913, 0.3395], ["Si", 0.094, 0.4846, 0.714], ["Si", 0.3398, 0.2599, 0.8348], ["O", 0.4532, 0.2977, 0.8804], ["O", 0.7466, 0.392, 0.8966], ["O", 0.4143, 0.4622, 0.4771], ["O", 0.9444, 0.5122, 0.216], ["Zr", 0.6481, 0.6168, 0.3261], ["O", 0.767, 0.255, 0.275], ["O", 0.0978, 0.342, 0.568], ["O", 0.6043, 0.0094, 0.3423], ["O", 0.5033, 0.8528, 0.6966], ["O", 0.0151, 0.2969, 0.8261], ["O", 0.9257, 0.12, 0.3793], ["O", 0.6149, 0.2682, 0.566], ["O", 0.2156, 0.528, 0.7578], ["O", 0.053, 0.5373, 0.446], ["O", 0.0055, 0.8109, 0.8773], ["O", 0.8434, 0.952, 0.5674], ["O", 0.6077, 0.5541, 0.7317], ["Zr", 0.4504, 0.8572, 0.5311], ["O", 0.5482, 0.6967, 0.3921], ["O", 0.3764, 0.2193, 0.6272], ["Zr", 0.0064, 0.9728, 0.8233], ["O", 0.1372, 0.4117, 0.6681], ["O", 0.186, 0.1303, 0.8488], ["H", 0.1423, 0.6765, 0.2743], ["H", 0.3659, 0.9548, 0.247], ["H", 0.9691, 0.58, 0.1887], ["H", 0.6799, 0.202, 0.2564], ["H", 0.7913, 0.328, 0.7788], ["H", 0.7912, 0.363, 0.9224], ["H", 0.0164, 0.386, 0.825], ["H", 0.1138, 0.3235, 0.8232]]}, "structure_after_r2scan": {"lattice_angstrom": [[10.97, 0.0, 0.0], [-5.485, 9.5, 0.0], [0.0, 0.0, 25.901]], "sites_fractional": [["W", 0.2556, 0.7244, 0.0502], ["S", 0.9236, 0.3905, 0.9894], ["S", 0.9228, 0.3906, 0.1097], ["W", 0.4206, 0.0571, 0.0504], ["S", 0.0898, 0.725, 0.9895], ["S", 0.0877, 0.7238, 0.1103], ["W", 0.2561, 0.225, 0.0493], ["S", 0.9225, 0.8925, 0.9889], ["S", 0.9215, 0.8916, 0.1102], ["W", 0.4225, 0.5586, 0.0496], ["S", 0.0893, 0.2244, 0.9886], ["S", 0.0897, 0.2248, 0.11], ["W", 0.5884, 0.8922, 0.0505], ["S", 0.2563, 0.5592, 0.9889], ["S", 0.2557, 0.5572, 0.1104], ["W", 0.5891, 0.3922, 0.0485], ["S", 0.2552, 0.0572, 0.9889], ["S", 0.2542, 0.0583, 0.1105], ["W", 0.7558, 0.7263, 0.0492], ["S", 0.422, 0.3928, 0.9886], ["S", 0.4234, 0.3917, 0.1097], ["W", 0.9222, 0.0584, 0.0495], ["S", 0.5881, 0.7273, 0.9897], ["S", 0.5893, 0.7248, 0.1105], ["W", 0.755, 0.2244, 0.0496], ["S", 0.4214, 0.8912, 0.9899], ["S", 0.4213, 0.891, 0.1111], ["W", 0.9227, 0.5576, 0.0495], ["S", 0.5856, 0.2213, 0.9899], ["S", 0.589, 0.2266, 0.1101], ["W", 0.0882, 0.8915, 0.0498], ["S", 0.7594, 0.562, 0.9881], ["S", 0.7552, 0.5585, 0.1093], ["W", 0.0901, 0.3912, 0.0494], ["S", 0.7546, 0.0577, 0.989], ["S", 0.7562, 0.059, 0.1105], ["Si", 0.7201, 0.5755, 0.771], ["O", 0.5734, 0.2306, 0.6942], ["O", 0.4597, 0.7726, 0.5973], ["O", 0.0753, 0.8238, 0.7875], ["O", 0.8301, 0.5942, 0.7259], ["Si", 0.7065, 0.429, 0.3965], ["O", 0.4938, 0.6935, 0.7812], ["O", 0.7508, 0.4322, 0.4566], ["O", 0.6343, 0.5358, 0.524], ["O", 0.6482, 0.6381, 0.8927], ["Zr", 0.6643, 0.2176, 0.4962], ["Si", 0.7393, 0.9415, 0.5171], ["O", 0.3112, 0.3746, 0.8141], ["Si", 0.9825, 0.6477, 0.5891], ["O", 0.9639, 0.575, 0.8423], ["Zr", 0.3584, 0.4918, 0.7489], ["O", 0.2295, 0.9753, 0.6896], ["O", 0.8504, 0.3052, 0.6253], ["Zr", 0.0901, 0.5612, 0.3765], ["Zr", 0.8733, 0.9004, 0.3881], ["O", 0.3261, 0.9154, 0.5742], ["O", 0.8246, 0.9429, 0.8652], ["Zr", 0.2187, 0.4408, 0.5045], ["O", 0.8147, 0.0771, 0.6849], ["O", 0.4933, 0.2572, 0.4765], ["Si", 0.9139, 0.166, 0.4386], ["O", 0.2986, 0.6479, 0.5039], ["O", 0.3762, 0.8905, 0.2632], ["O", 0.4321, 0.5788, 0.307], ["O", 0.9211, 0.3473, 0.7353], ["O", 0.4088, 0.5758, 0.6722], ["Zr", 0.6868, 0.3316, 0.6336], ["O", 0.2931, 0.3044, 0.7078], ["O", 0.9675, 0.0526, 0.7658], ["O", 0.8551, 0.5515, 0.3709], ["O", 0.6509, 0.2807, 0.3685], ["O", 0.0757, 0.7907, 0.6219], ["O", 0.7634, 0.8021, 0.3289], ["Si", 0.1827, 0.9271, 0.3894], ["Zr", 0.5844, 0.6093, 0.4631], ["O", 0.8139, 0.7371, 0.438], ["O", 0.5774, 0.4481, 0.6248], ["Zr", 0.0493, 0.7761, 0.7063], ["O", 0.3975, 0.8738, 0.788], ["O", 0.0796, 0.0936, 0.6252], ["Zr", 0.8709, 0.9701, 0.6423], ["Si", 0.3857, 0.6266, 0.3595], ["Zr", 0.3755, 0.1743, 0.7081], ["O", 0.1126, 0.7669, 0.4116], ["O", 0.6892, 0.5053, 0.2837], ["Si", 0.3563, 0.0982, 0.481], ["Zr", 0.7005, 0.6186, 0.6652], ["Zr", 0.2088, 0.308, 0.6331], ["O", 0.2268, 0.7943, 0.8659], ["O", 0.854, 0.3276, 0.5272], ["O", 0.4402, 0.0104, 0.482], ["O", 0.7813, 0.1948, 0.4339], ["O", 0.8518, 0.009, 0.4672], ["Si", 0.956, 0.371, 0.577], ["O", 0.3419, 0.7481, 0.3482], ["Zr", 0.2254, 0.0035, 0.6023], ["Zr", 0.5701, 0.2325, 0.8462], ["O", 0.4788, 0.8039, 0.8756], ["Si", 0.3938, 0.8757, 0.8517], ["O", 0.2397, 0.0404, 0.4362], ["Zr", 0.8447, 0.1396, 0.7577], ["Zr", 0.7574, 0.1828, 0.3496], ["O", 0.7117, 0.2184, 0.7957], ["O", 0.8359, 0.5608, 0.6221], ["O", 0.9666, 0.6982, 0.5319], ["O", 0.0577, 0.9439, 0.3638], ["Zr", 0.856, 0.4791, 0.2863], ["O", 0.7791, 0.7216, 0.804], ["O", 0.2399, 0.5086, 0.3848], ["O", 0.6557, 0.0281, 0.5256], ["Si", 0.4928, 0.7367, 0.6529], ["O", 0.3993, 0.194, 0.7897], ["O", 0.3135, 0.9679, 0.3507], ["Zr", 0.4741, 0.359, 0.5493], ["Si", 0.4086, 0.9089, 0.3252], ["O", 0.6598, 0.776, 0.65], ["O", 0.2808, 0.1177, 0.5323], ["O", 0.897, 0.8188, 0.6777], ["O", 0.0629, 0.2807, 0.459], ["O", 0.6665, 0.9488, 0.7805], ["Si", 0.0721, 0.741, 0.8422], ["Si", 0.5099, 0.8423, 0.759], ["O", 0.5962, 0.4878, 0.3933], ["O", 0.6097, 0.7893, 0.4989], ["O", 0.0459, 0.5437, 0.582], ["O", 0.3262, 0.4098, 0.5709], ["O", 0.0622, 0.6506, 0.3055], ["O", 0.4731, 0.038, 0.8702], ["O", 0.0802, 0.617, 0.6992], ["O", 0.6801, 0.4581, 0.8152], ["Zr", 0.9329, 0.6337, 0.4602], ["Zr", 0.7914, 0.5831, 0.88], ["Zr", 0.6389, 0.781, 0.8491], ["O", 0.9394, 0.3802, 0.34], ["Si", 0.0716, 0.4686, 0.7145], ["Si", 0.3195, 0.2412, 0.8354], ["O", 0.4361, 0.2828, 0.8803], ["O", 0.7328, 0.3687, 0.8985], ["O", 0.3903, 0.4448, 0.4772], ["O", 0.9187, 0.5304, 0.2161], ["Zr", 0.6178, 0.6018, 0.3264], ["O", 0.7565, 0.2535, 0.2723], ["O", 0.0741, 0.3261, 0.5674], ["O", 0.5746, 0.0004, 0.337], ["O", 0.485, 0.8385, 0.6976], ["O", 0.9945, 0.2781, 0.8266], ["O", 0.8986, 0.1061, 0.378], ["O", 0.592, 0.2513, 0.5667], ["O", 0.1928, 0.5125, 0.7587], ["O", 0.0301, 0.5246, 0.4481], ["O", 0.978, 0.7877, 0.8797], ["O", 0.8238, 0.9416, 0.5669], ["O", 0.5842, 0.5351, 0.7344], ["Zr", 0.4257, 0.8415, 0.5318], ["O", 0.524, 0.6812, 0.3953], ["O", 0.3538, 0.2035, 0.6276], ["Zr", 0.9822, 0.9522, 0.8258], ["O", 0.1173, 0.3998, 0.6679], ["O", 0.1664, 0.1099, 0.8495], ["H", 0.132, 0.6838, 0.2785], ["H", 0.3435, 0.949, 0.2482], ["H", 0.9825, 0.5943, 0.1908], ["H", 0.6795, 0.207, 0.2484], ["H", 0.7663, 0.3088, 0.7781], ["H", 0.8139, 0.3584, 0.9055], ["H", 0.0017, 0.37, 0.8241], ["H", 0.092, 0.2992, 0.8251]]}, "definitions": "The barrier for holes is the channel's valence edge less the insulator's, and that for electrons is the insulator's conduction edge less the channel's. By our own rule, the glass's valence edge passes over one filled level for every 20 anions, which in oxides usually puts it 0.2 to 0.7 eV under the highest, and with nitrogen can put it further. Its conduction edge passes over up to as many empty levels that are spread over fewer than ten atoms.", "run_times": ["r²SCAN and HSE06 on the channel in our DFT code, 2 runs (3 to 12 atoms): 22 to 28 s each on 16 vCPUs (AMD EPYC, Intel Xeon).", "melt, quench and vibrations of the glass with PET-MAD, 6 runs (105 atoms): 1,181 to 1,304 s each on 4 vCPUs (Intel Xeon).", "r²SCAN relaxation of the glass in our DFT code, 6 runs (105 atoms): 92 to 478 s each on 16 vCPUs (AMD EPYC, Intel Xeon).", "levels of the glass in our DFT code, once with HSE06 and twice with dielectric-dependent PBE0, 6 runs (105 atoms): 206 to 408 s each on 16 vCPUs (AMD EPYC, Intel Xeon).", "melt and quench of the film with PET-MAD, 16 runs (132 atoms): 2,262 to 4,418 s each on 4 vCPUs (AMD EPYC).", "relaxation of the sheet on the film with PET-MAD and D3, 16 runs (168 atoms): 488 to 730 s each on 4 vCPUs (AMD EPYC).", "r²SCAN+rVV10 relaxation of the stack in our DFT code, 16 runs (168 atoms): 62 to 149 s each on 16 vCPUs (AMD EPYC)."]}